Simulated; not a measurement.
{"formula": "CaAl2Te4", "space_group": "Cccm", "property": "band gap", "method": {"name": "HSE06, without phonons or spin–orbit coupling, but for the values that name the coupling", "program": "dft", "known_error": "In our tests on 150 semiconductors to which it gave 1 to 4 eV, HSE06 missed the measured gap by 0.3 eV on average, and was up to about 1 eV too narrow in ionic ones."}, "notes": ["The change that spin–orbit coupling makes to the gap is from HSE06 made self-consistent with it.", "In our tests on 16 gaps under 4 eV, HSE06 with the coupling was 0.2 eV narrower than measured on average, and it can be 1 eV narrower in an ionic crystal.", "Coordinates of k are in the reciprocal axes of the conventional cell."], "values": {"band_gap_eV": 2.08, "gap_type": "indirect", "valence_top_at": "zone-boundary point k = (0, 0, 0.5)", "conduction_bottom_at": "zone-boundary point k = (0, 1, 0)", "least_direct_gap_eV": 2.27, "least_direct_gap_at": "zone-boundary point k = (0, 1, 0)", "band_gap_with_spin_orbit_eV": 1.94, "least_direct_gap_with_spin_orbit_eV": 2.19}, "structure": {"cell": {"a": 6.725, "b": 11.442, "c": 11.448}, "sites": [["Ca", "4a", 0, 0, 0.25], ["Al", "8l", 0.0013, 0.2594, 0], ["Te", "8k", 0.25, 0.25, 0.1769], ["Te", "8l", 0.2346, 0.9262, 0]], "relaxed_in": "r²SCAN+rVV10", "starting_structure": "a calculated one from the Alexandria database"}, "ground_state": {"method": "r²SCAN+rVV10", "program": "dft", "energy_above_hull_meV_per_atom": 8, "band_gap_eV": 1.75, "band_gap_with_spin_orbit_eV": 1.64, "magnetic_order": "none"}, "run_times": {"this_property": ["HSE06 single point with band energies, 2 runs (14 atoms): 13 s (12 k-points, bands at 2 k-points) and 20 s (24 k-points, bands at 3 k-points) on 16 vCPUs (AMD EPYC).", "HSE06+SOC single point with band energies (14 atoms, 12 k-points, bands at 2 k-points): 42 s on 32 vCPUs (AMD EPYC).", "Together these used 31 vCPU-minutes."]}}